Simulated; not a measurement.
{"material": "amorphous Si₇₄Mg₁₉B₇ oxide", "family": "silicate glasses and oxynitrides", "design": {"base": "Si", "second": "Mg", "second_percent": 19, "third": "B", "third_percent": 7, "fourth": null, "fourth_percent": 0, "nitrogen": 0}, "nominal_atomic_percent": {"B": 2.52, "Mg": 6.85, "O": 63.96, "Si": 26.67}, "method": "One cell of this glass, which learned potentials quenched from the melt and DFT then relaxed. One cell's values scatter about the glass's. Springs kept the hot anions from pairing. So fast a quench leaves more disorder than a real glass has, and the composition may really crystallise or unmix. VASP then calculated the cells in r²SCAN+rVV10 at one k-point, without spin. A cell counts as relaxed if no force is over 0.15 eV/Å. A learned potential proposes how the ions follow a strain or a field, and directions in which it slides are pinned. That can leave one cell's modulus a fifth too high. The moduli are Voigt's averages, an upper bound. Neighbours are counted within 1.32 times the cation's usual distance to its three nearest anions, and their means are over the cations. The mean bond length averages each kind of bond's median. The formation energy is from the elements' crystals and molecules, whose runs had their own cutoff and k-meshes, with no correction. The electrons' responses are plain r²SCAN's. The spectrum is of independent electrons on a finer mesh, with the empty bands raised by HSE06's shift. Tauc's line is fitted where α is 30,000 to 200,000 per cm, and no gap is given where it ends well below the cells' lowest transitions. The index is at 633 nm, from ε∞ in a finite field, with that spectrum's dispersion.", "check_against_measurements": {"summary": "Against measurements on dense films and bulk glasses of oxides and oxynitrides, this method's mean error, and its root-mean-square error in a change, were: density 1% low and 5% (45 cases); Young's modulus 18% low and 21% (29 cases); index 1% high and 3% (34 cases); dielectric constant κ 3% low and 37% (76 cases); Tauc gap 13% low and 23% (31 cases, and 1 with no value). Over amorphous materials of all sorts, they were 1% high and 2% for 50 bond lengths, and 1% high and 13% for 53 coordination numbers. No formation energy or thermal conductivity was compared.", "properties": {"density": {"bar": "met", "least_change_taken_as_resolved": "12%"}, "Young's modulus": {"bar": "missed, with an error in a change of 21% (23% among films), against a bar of 11% and 64% for predicting no change", "least_change_taken_as_resolved": "26%"}, "refractive index": {"bar": "missed, with an error in a change of 4.1% among films, against a bar of 3.5% and 19% for predicting no change", "least_change_taken_as_resolved": "7%"}, "dielectric constant κ": {"bar": "missed, with an error in a change of 37% (45% among films), against a bar of 15% and 90% for predicting no change", "least_change_taken_as_resolved": "57%"}, "Tauc gap": {"bar": "missed, with an error in a change of 23%, against a bar of 9% and 39% for predicting no change", "least_change_taken_as_resolved": "26%"}, "mean bond length": {"bar": "missed, with an error in a change of 2.7% among films, against a bar of 2% and 22% for predicting no change", "least_change_taken_as_resolved": "4%"}, "mean coordination number": {"bar": "missed, with an error in a change of 13% (15% among films), against a bar of 10% and 69% for predicting no change", "least_change_taken_as_resolved": "17%"}}}, "atoms_in_the_cell": {"B": 2, "Mg": 7, "O": 62, "Si": 26}, "density_g_per_cm3": 2.269, "youngs_modulus_gpa": 55.471, "mean_coordination": 4.029, "mean_bond_length_angstrom": 1.696, "formation_energy_ev_per_atom": -2.935, "bulk_modulus_gpa": 30.336, "shear_modulus_gpa": 23.205, "failures": [], "structure_from_the_learned_potential": {"cubic_cell_side_angstrom": 11.196, "positions_angstrom": {"B": [[9.614, 0.769, 3.511], [2.823, 3.013, 2.081]], "Mg": [[5.6, 3.675, 3.004], [7.995, 9.03, 7.805], [3.135, 4.645, 8.483], [3.913, 3.878, 5.038], [5.891, 4.39, 10.667], [8.884, 5.918, 6.182], [0.93, 3.855, 6.831]], "O": [[8.188, 10.262, 6.425], [4.479, 4.577, 6.986], [3.951, 10.873, 2.837], [2.816, 10.666, 0.488], [8.041, 6.914, 1.733], [5.704, 6.711, 10.9], [5.725, 4.905, 1.429], [5.525, 7.576, 2.159], [9.126, 0.151, 9.708], [9.408, 11.133, 2.446], [9.471, 1.225, 7.257], [2.477, 1.693, 1.81], [2.859, 9.083, 4.319], [7.05, 2.4, 2.155], [4.671, 10.646, 5.4], [1.859, 3.173, 8.481], [2.183, 3.035, 5.564], [10.344, 5.986, 0.923], [10.825, 5.424, 6.089], [8.214, 4.86, 11.083], [2.228, 0.649, 9.431], [11.069, 1.685, 9.299], [8.729, 2.77, 9.257], [9.28, 2.614, 0.699], [2.884, 8.647, 6.92], [3.503, 1.155, 6.953], [2.285, 0.445, 4.747], [9.518, 2.128, 3.295], [1.849, 6.914, 5.269], [7.344, 0.211, 0.767], [3.666, 3.353, 3.057], [10.6, 4.224, 10.244], [6.742, 5.97, 6.24], [2.246, 3.923, 1.211], [4.599, 7.418, 5.407], [0.994, 1.263, 7.029], [4.906, 1.152, 1.003], [6.204, 5.506, 8.773], [6.527, 2.587, 10.767], [7.514, 9.344, 2.412], [3.848, 4.62, 10.312], [0.39, 10.266, 10.541], [6.873, 8.22, 9.05], [6.961, 3.54, 7.005], [9.832, 9.104, 8.943], [1.766, 5.529, 7.455], [5.497, 2.682, 4.926], [3.477, 6.306, 1.13], [2.601, 9.263, 9.474], [4.384, 7.498, 8.718], [4.678, 10.152, 8.026], [5.258, 5.233, 4.184], [8.694, 4.481, 2.464], [0.307, 7.745, 7.3], [8.97, 7.265, 7.478], [9.232, 9.581, 0.369], [9.893, 0.288, 4.748], [1.5, 5.765, 10.743], [10.593, 6.743, 9.605], [7.818, 1.582, 5.364], [7.058, 7.337, 4.184], [6.023, 1.066, 7.101]], "Si": [[2.237, 1.479, 5.984], [6.519, 2.231, 6.055], [0.88, 6.444, 6.503], [4.742, 0.12, 6.887], [9.554, 1.437, 8.828], [8.804, 5.603, 1.27], [8.814, 0.437, 5.98], [6.025, 4.843, 7.268], [6.443, 1.566, 0.759], [5.846, 7.095, 9.339], [7.05, 7.831, 2.622], [8.647, 2.87, 2.173], [11.106, 5.687, 10.699], [3.52, 0.505, 1.523], [9.154, 3.57, 10.582], [10.27, 7.649, 8.335], [1.322, 1.69, 8.606], [1.992, 10.51, 10.31], [3.45, 10.583, 4.319], [8.355, 10.378, 1.489], [5.085, 6.361, 1.183], [3.07, 7.977, 5.46], [2.8, 5.096, 0.263], [10.007, 10.091, 10.243], [3.658, 8.899, 8.308], [5.833, 6.502, 4.914]]}}, "structure_relaxed_by_dft": {"cubic_cell_side_angstrom": 11.189, "positions_angstrom": {"B": [[9.615, 0.776, 3.503], [2.807, 3.008, 2.091]], "Mg": [[5.594, 3.666, 3.015], [7.983, 9.01, 7.791], [3.138, 4.625, 8.475], [3.897, 3.876, 5.037], [5.883, 4.388, 10.668], [8.887, 5.937, 6.151], [0.919, 3.869, 6.823]], "O": [[8.177, 10.241, 6.411], [4.48, 4.57, 6.982], [3.975, 10.887, 2.84], [2.82, 10.653, 0.496], [8.027, 6.917, 1.73], [5.694, 6.693, 10.899], [5.714, 4.896, 1.44], [5.515, 7.578, 2.16], [9.114, 0.161, 9.712], [9.393, 11.146, 2.43], [9.462, 1.212, 7.245], [2.463, 1.684, 1.821], [2.894, 9.066, 4.304], [7.053, 2.392, 2.154], [4.688, 10.642, 5.404], [1.857, 3.164, 8.465], [2.172, 3.023, 5.569], [10.329, 5.98, 0.912], [10.825, 5.432, 6.09], [8.187, 4.864, 11.07], [2.221, 0.651, 9.442], [11.052, 1.689, 9.291], [8.708, 2.771, 9.229], [9.269, 2.619, 0.685], [2.883, 8.655, 6.914], [3.508, 1.154, 6.954], [2.292, 0.424, 4.758], [9.529, 2.142, 3.292], [1.872, 6.899, 5.27], [7.315, 0.199, 0.767], [3.655, 3.349, 3.067], [10.563, 4.234, 10.203], [6.749, 5.957, 6.238], [2.238, 3.918, 1.214], [4.617, 7.42, 5.44], [0.997, 1.22, 7.035], [4.89, 1.185, 0.993], [6.204, 5.498, 8.771], [6.547, 2.594, 10.76], [7.51, 9.347, 2.425], [3.844, 4.611, 10.31], [0.388, 10.256, 10.542], [6.892, 8.202, 9.065], [6.964, 3.53, 7.0], [9.83, 9.115, 8.926], [1.773, 5.532, 7.464], [5.494, 2.686, 4.922], [3.464, 6.299, 1.134], [2.601, 9.253, 9.472], [4.394, 7.495, 8.709], [4.685, 10.145, 8.032], [5.253, 5.233, 4.186], [8.681, 4.484, 2.458], [0.317, 7.759, 7.286], [8.97, 7.275, 7.455], [9.218, 9.572, 0.366], [9.892, 0.284, 4.739], [1.488, 5.755, 10.734], [10.588, 6.754, 9.588], [7.809, 1.565, 5.349], [7.058, 7.331, 4.185], [6.029, 1.072, 7.111]], "Si": [[2.233, 1.467, 5.99], [6.519, 2.225, 6.049], [0.893, 6.448, 6.506], [4.75, 0.122, 6.896], [9.539, 1.437, 8.815], [8.786, 5.605, 1.261], [8.809, 0.422, 5.968], [6.029, 4.832, 7.266], [6.439, 1.568, 0.757], [5.851, 7.083, 9.34], [7.042, 7.835, 2.625], [8.649, 2.872, 2.167], [11.087, 5.687, 10.676], [3.52, 0.509, 1.523], [9.122, 3.571, 10.559], [10.269, 7.661, 8.317], [1.315, 1.683, 8.604], [1.989, 10.498, 10.312], [3.469, 10.575, 4.319], [8.345, 10.374, 1.485], [5.073, 6.355, 1.191], [3.084, 7.97, 5.46], [2.788, 5.091, 0.262], [9.996, 10.089, 10.235], [3.661, 8.894, 8.306], [5.836, 6.496, 4.922]]}}, "run_times": ["melt and quench on the learned potential PET-MAD-S 1.6 (with VASP's single points, to correct its pressure), 6 runs (97 to 100 atoms): 5,205 to 7,462 s each on 4 vCPUs (AMD EPYC).", "r²SCAN+rVV10 relaxation in VASP, 6 runs (97 to 100 atoms): 252 to 436 s each on 16 vCPUs (AMD EPYC, Intel Xeon).", "r²SCAN response to a field in VASP, 4 runs (100 atoms): 1,079 to 1,565 s each on 16 vCPUs (AMD EPYC, Intel Xeon).", "r²SCAN response to a field in VASP (again, by damped steps, as the Born charges had missed their sum rule) (100 atoms): 1,657 s on 16 vCPUs (AMD EPYC).", "r²SCAN+rVV10 force constants in VASP, 4 runs (100 atoms): 484 to 626 s each on 16 vCPUs (AMD EPYC).", "r²SCAN+rVV10 elastic constants in VASP, 6 runs (97 to 100 atoms): 598 to 1,862 s each on 16 vCPUs (AMD EPYC, Intel Xeon).", "HSE06 levels in VASP, 4 runs (100 atoms): 139 to 189 s each on 16 vCPUs (AMD EPYC, Intel Xeon).", "r²SCAN optical spectrum in VASP, 4 runs (100 atoms): 444 to 626 s each on 16 vCPUs (AMD EPYC, Intel Xeon)."]}